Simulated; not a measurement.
{"formula": "CaAlTaO5", "space_group": "C2/c", "property": "point defect", "of": {"defect": "N on O's site", "site": ["O", "4e", 0, 0.0744, 0.25]}, "method": {"name": "DD-RSH-CAM supercell at one k-point, with the atoms held where r²SCAN left them after a search in PBEsol, and corrected for its size", "program": "VASP 6.6.1, with our DFT code for the band gap and the permittivities, and pydefect 0.10.1 for the correction", "known_error": "Four deep acceptors' levels were 0.4 to 1.2 eV deeper than measured."}, "notes": ["The remaining notes are on the crystal's structure and ground state.", "In a wide-gap oxide of Ti, V, Nb, Ta, Mo or W, the gap in r²SCAN is typically 0 to 15% below the measured edge of absorption, by our tests."], "caution": "Some of these results are doubtful; see the notes after them.", "values": {"host_band_gap_eV": 7.27, "stable_charges": null, "transition_levels": [{"charges": "+3/+2", "above_valence_band_eV": 2.62, "below_conduction_band_eV": 4.65}, {"charges": "+2/0", "above_valence_band_eV": null, "below_conduction_band_eV": null}, {"charges": "0/-1", "above_valence_band_eV": 3.44, "below_conduction_band_eV": 3.83}]}, "structure": {"cell": {"a": 6.719, "b": 8.939, "c": 7.368, "beta": 114.4}, "sites": [["Ca", "4e", 0, 0.3325, 0.25], ["Al", "4e", 0, 0.6835, 0.25], ["Ta", "4a", 0, 0, 0], ["O", "4e", 0, 0.0744, 0.25], ["O", "8f", 0.1037, 0.2038, 0.6128], ["O", "8f", 0.1913, 0.4419, 0.9127]], "relaxed_in": "r²SCAN", "starting_structure": "a calculated one from the Materials Project"}, "ground_state": {"method": "r²SCAN", "program": "our DFT code", "energy_above_hull_meV_per_atom": 7, "magnetic_order": "none"}, "notes_on_the_results": {"notes": ["Charges from +3 to −1 were calculated, in a supercell of 80 atoms whose images lie 10.3 Å apart. There, at one mean-value k-point, away from Γ, VASP relaxed 19 defect structures with PBEsol, and then, with r²SCAN, the best at each charge that the defect held. A relaxation stops, often at its first step in the second functional, once it is predicted to gain under 4 meV more in the first or 8 meV in the second, and that gain is counted. One that runs out of steps may have up to 50 meV left. The size correction (after Kumagai and Oba) uses a static permittivity of 12 to 55 by axis. Of three sites it is on the one that is lowest at a charge of −1, by 0.01 and 0.11 eV in PBEsol. Its other charges were started only there, and on another site its levels may differ.", "VASP then ran DD-RSH-CAM on five of the defect's structures and on the perfect cell, with the atoms held. Those are the states that were stable in r²SCAN or might become so, and the hybrid hasn't tested any other charge. The valence-band top is the perfect cell's highest level, moved by r²SCAN's step from its k-point to the true top, and the gap of 7.3 eV is DD-RSH-CAM's by our DFT code. These values leave out spin–orbit coupling, which narrows the ground state's gap by 0.05 eV. DD-RSH-CAM's share of exact exchange falls from 100% at short range to 27% at long range, which is the inverse of the crystal's electronic permittivity, and is half way between at 0.3 Å. Where a band edge is made of d levels whose shell isn't full, DD-RSH-CAM's gap can be far too wide: by 1 to 3 eV in the monoxides from MnO to NiO (Liu et al., 2020, J. Phys.: Condens. Matter 32, 015502). In our tests it is 0.7 eV too wide in TiO₂, whose shell is empty, and in LiCoO₂, whose cobalt has no moment, it is 6.5 eV where HSE06 gives 4.2.", "At a charge of +1 it was run only without spin, between two states that have spin. So a lower state there may have been missed, and the level that skips it isn't settled.", "As the Fermi level rises through the gap, the defect's charge seems to go from +3 to +2, then 0, then −1. (+3/+2) lies 2.62 eV above the valence-band top and 4.65 eV below the conduction-band bottom. (+2/0) isn't settled, and came out 3.02 eV above the valence-band top and 4.25 eV below the conduction-band bottom. It takes more than one electron at once, but there the charge +1 lies 0.06 eV higher, so near that a negative U isn't shown. (0/−1) lies 3.44 eV above the valence-band top and 3.83 eV below the conduction-band bottom.", "Counting from the valence-band top, the study from r²SCAN's energies, in HSE06's gap of 5.5 eV, has (+3/+2) at 1.38 eV; (+2/0) at 1.77 eV; (0/−1) at 2.22 eV. That puts (+3/+2) 4.16 eV, (+2/0) 3.77 eV and (0/−1) 3.33 eV below HSE06's conduction-band bottom.", "At a charge of −1, it has 2 Ta at 1.89 Å and 1 Ca at 2.33 Å, where O had 2 Ta at 1.96 Å and 1 Ca at 2.31 Å. At a charge of 0, with one unpaired electron and 70% of the atoms' spin on one N, it has 2 Ta at 2.02 Å and 1 Ca at 2.39 Å, where O had 2 Ta at 1.96 Å and 1 Ca at 2.31 Å. At a charge of +2, with one unpaired electron and 69% of the atoms' spin on one N, it has 1 O at 1.39 Å and 1 Ta at 2.07 Å, where O had 2 Ta at 1.96 Å and 1 Ca at 2.31 Å (of which 1 Ca is now 2.59 Å away and 1 Ta is now 2.45 Å away), and lies 0.7 Å off the site, and one O atom has moved 0.9 Å towards the defect's site. At a charge of +3, it has 2 O at 1.46 to 1.50 Å, 1 Ta at 2.05 Å and 1 Ca at 2.44 Å, where O had 2 Ta at 1.96 Å and 1 Ca at 2.31 Å (of which 1 Ta is now 3.77 Å away), and lies 1.6 Å off the site.", "At a charge of +3, DD-RSH-CAM leaves a force of 1.4 eV/Å, net of any in the perfect cell, on an atom, so that state might gain up to some tenths of an eV by relaxing.", "No charge more positive than +3 was calculated, though it may reach one, so a level may be missing. Only the nearest neighbours are listed, so longer bonds may be left out."]}, "run_times": {"this_property": ["Our DFT code, r²SCAN DFPT permittivity and Born charges with their ground state (16 atoms, 48 k-points, further k-points of its own for the field's response): 12 s on 16 vCPUs (AMD EPYC).", "Our DFT code, RPA@r²SCAN dielectric matrix at one q-point with its ground state (16 atoms, 3 k-points, 841 empty bands, 150 eV screening cutoff): 13 s on 16 vCPUs (AMD EPYC).", "Our DFT code, DD-RSH-CAM single point (16 atoms, 30 k-points): 47 s on 16 vCPUs (AMD EPYC).", "Our DFT code, DD-RSH-CAM's screened stand-in single point with band energies (16 atoms, 30 k-points, bands at 2 k-points): 59 s on 16 vCPUs (AMD EPYC).", "Our DFT code, r²SCAN single point (16 atoms, 48 k-points): 11 s on 4 vCPUs (Intel Xeon Platinum 8488C).", "Our DFT code, HSE06 single point with band energies (16 atoms, 30 k-points, bands at 2 k-points): 37 s on 16 vCPUs (AMD EPYC).", "Our DFT code, r²SCAN single point with band energies (16 atoms, 96 k-points, bands at 4 k-points): 16 s on 4 vCPUs (AMD EPYC).", "Our DFT code, r²SCAN DFPT Γ-point phonons, permittivity and Born charges with their ground state (16 atoms, 48 k-points, further k-points of its own for the field's response): 32 s on 16 vCPUs (AMD EPYC).", "pydefect, finite-size charge corrections, 24 runs: 2 to 4 s each on 4 vCPUs, summing to 69 s.", "Its runs, timed or not, include those on the perfect crystal, and the semilocal search for the defect's structures."]}}